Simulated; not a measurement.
{"formula": "YMoSi", "space_group": "Pnma", "property": "plasma frequency and Fermi velocity", "method": {"name": "r²SCAN", "program": "The DFT code and BoltzTraP2 26.3.1", "known_error": "In our tests on 28 metals, its plasma frequencies missed the measured ones by 13% in the median and were mostly too high, most of all in the magnets Fe and FeSn, at 1.7 and 2.6 times the measured."}, "notes": ["BoltzTraP2 interpolated the bands from 168 irreducible k-points. The sums over the Fermi surface are at 300 K, without spin–orbit coupling. The plasma frequency is Drude's, unscreened. All electrons are taken to have one mean free path λ, which isn't calculated. Correlations that make electrons heavier are left out."], "values": {"plasma_frequency_eV": 2.73, "rms_fermi_velocity_1e5_m_per_s": 3.21, "resistivity_times_mean_free_path_1e-16_ohm_m2": 22.4, "lowest_plasma_frequency_eV": 2.17, "highest_plasma_frequency_eV": 3.31, "resistivity_times_mean_free_path_along_best_axis_1e-16_ohm_m2": 14.5, "resistivity_times_mean_free_path_along_worst_axis_1e-16_ohm_m2": 34.9}, "structure": {"cell": {"a": 7.281, "b": 3.718, "c": 8.49}, "sites": [["Y", "4c", 0.0428, 0.25, 0.1663], ["Mo", "4c", 0.1185, 0.25, 0.5521], ["Si", "4c", 0.2648, 0.25, 0.8665]], "relaxed_in": "r²SCAN", "starting_structure": "a calculated one from the Alexandria database"}, "ground_state": {"method": "r²SCAN", "program": "dft", "energy_above_hull_meV_per_atom": 45, "magnetic_order": "none"}, "notes_on_the_results": {"notes": ["The plasma frequency is 3.31 eV along b, 2.60 along c and 2.17 along a, with a root mean square of 2.73. On their own k-mesh, these sums have 0.53 states per eV and atom at the Fermi level.", "The resistivity times λ is 14.5 × 10⁻¹⁶ Ω m² along b, 27.8 along c and 34.9 along a, with a harmonic mean of 22.4."]}, "run_times": {"this_property": ["r²SCAN single point with band energies, 3 runs (12 atoms, 192 k-points): from 9 s (bands at 69 k-points) to 15 s (bands at 320 k-points) on 16 vCPUs (AMD EPYC), summing to 34 s.", "BoltzTraP2, band interpolation and Boltzmann transport, 2 runs (12 atoms, 6 bands): 3 s (69 irreducible k-points) and 3 s (168 irreducible k-points) on 4 vCPUs (AMD EPYC).", "Together these used 9.5 vCPU-minutes."]}}